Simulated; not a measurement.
{"formula": "NaRh2O4", "space_group": "Pnma", "property": "magnetic ground state among collinear orders", "method": {"name": "r²SCAN", "program": "dft", "known_error": "On oxides and halides that come out as metals without a U in our tests, it told rightly whether a magnet has a net moment or is an antiferromagnet in 25 of 44, and gave moments to 32 of 38 that have no magnetic order. Its competing phases and elements may have used any of our builds. Put on one zero, their energies agreed within 0.13 meV per atom in nine of ten, but about one magnetic run in fifty ended in another state."}, "notes": ["The moments are spins alone, and a site's is that within a sphere whose radius is about 0.4 of its atom's shortest bond.", "A label such as Rh1 counts that element's sites, in the structure's order.", "Without a U, r²SCAN can turn an insulating oxide or halide with moments into a metal.", "r²SCAN can give a metal moments that are too large, or that the real one lacks, and can choose the wrong order."], "caution": "Some of these results are doubtful; see the notes after them.", "values": {"magnetic_order": "ferromagnetic", "kind_of_order_is_decided_in_this_method": false, "net_moment_μB_per_formula_unit": 0.99, "magnetisation_T": 0.16, "site_moments_μB": {"Rh1": 0.24, "Rh2": 0.27, "O1": 0.05, "O2": 0.07, "O3": 0.04, "O4": 0.19}, "list_of_orders": [{"order": "parallel spins", "energy_meV_per_magnetic_atom": 0}, {"order": "spins opposed in none of the Rh1–Rh1 pairs at 3.05 Å, all of the Rh2–Rh2 pairs at 3.09 Å, all of the Rh1–Rh2 pairs at 3.56 Å and none at 4.83 Å", "energy_meV_per_magnetic_atom": 2.2}, {"order": "spins opposed in none of the Rh1–Rh1 pairs at 3.05 Å, half of the Rh2–Rh2 pairs at 3.09 Å, half of the Rh1–Rh2 pairs at 3.56 Å and half at 4.83 Å", "energy_meV_per_magnetic_atom": 2.3}, {"order": "spins opposed in all of the Rh1–Rh1 pairs at 3.05 Å (0.2 μB on only half of the Rh)", "energy_meV_per_magnetic_atom": 2.6}]}, "structure": {"cell": {"a": 8.992, "b": 3.053, "c": 10.681}, "sites": [["Na", "4c", 0.2379, 0.25, 0.1563], ["Rh", "4c", 0.0563, 0.25, 0.383], ["Rh", "4c", 0.0869, 0.25, 0.8975], ["O", "4c", 0.0829, 0.25, 0.5704], ["O", "4c", 0.3028, 0.25, 0.8377], ["O", "4c", 0.3829, 0.25, 0.521], ["O", "4c", 0.4683, 0.25, 0.2882]], "relaxed_in": "r²SCAN", "starting_structure": "a measured one from the Crystallography Open Database"}, "measured": ["Measurements find no magnetic order, down to 1.8 K, by magnetic susceptibility and specific heat, on a polycrystal (Yamaura et al., arXiv:cond-mat/0410742, 2004)."], "ground_state": {"method": "r²SCAN", "program": "dft", "energy_above_hull_meV_per_atom": 0}, "notes_on_the_results": {"notes": ["By their coarse meshes of k-points, the list's energies can be several meV off.", "The polarisation is averaged over about 0.1 eV, and is negative since it favours the minority spin.", "Learned potentials relaxed some other structures of this formula and put them higher, and DFT didn't calculate them, so one may still be lower.", "The magnetic order is undecided, since the lowest states are too close to rank with confidence. One of them has opposed spins and no net moment, and the values are for another.", "This is the lowest state found from 54 collinear starts. The list's distances and energies, per Rh, are from rougher runs with fewer k-points, on the structure relaxed from parallel spins. With the two compared states relaxed and with the full k-points, the best other state (spins opposed in all of the Rh1–Rh1 pairs at 3.05 Å) lies 1.9 meV per Rh higher. The list leaves out further states, from +2.5 up.", "The majority spin has a gap of 0.96 eV, with the Fermi level within 0.05 eV of its lower edge."]}}